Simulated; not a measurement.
{"formula": "La7Pt3", "space_group": "P6_3mc", "property": "surface energy and work function", "of": {"face": "(1 0 -1 1)", "terminations": ["Pt, with 2 La at 0.92 Å beneath it as cut", "3 La, with La at 0.93 Å beneath it as cut"]}, "method": {"name": "r²SCAN on a slab", "program": "dft", "known_error": "In our r²SCAN tests, work functions were 0.2 eV too low on average and up to 0.7 (37 faces of 16 crystals), and five elements' mean surface energies within 21% of measurement; compounds' are untested."}, "notes": ["The surface stress is rough: in our test on one face of a metal, it went from 0.8 to 1.9 N/m with the mesh and the thickness.", "The cut breaks 21.7 La–La (3.56 to 4.01 Å) and 13.0 La–Pt (2.95 to 3.81 Å) bonds per nm², for the two new faces together.", "The slab's two sides differ, so its energy and stress are their means, and any pair of numbers is in the order of the terminations.", "The slab is bare and stoichiometric. A learned potential (PET-OMat) chose its cut and starting positions, from which r²SCAN relaxed it, with its middle held. A reconstruction may have been missed, and no other thickness was tried.", "The values leave out spin–orbit coupling."], "values": {"mean_surface_energy_J_per_m2": 0.92, "work_function_eV": [2.74, 2.59], "mean_tensile_surface_stress_averaged_over_directions_N_per_m": 0.6, "outer_atoms_move_out_from_slab_middle_A": [{"Pt": -0.54}, {"La": -0.15}]}, "structure": {"cell": {"a": 10.347, "c": 6.618}, "sites": [["La", "2b", "1/3", "2/3", 0], ["La", "6c", 0.1265, 0.8735, 0.2189], ["La", "6c", 0.4636, 0.5364, 0.5283], ["Pt", "6c", 0.1883, 0.8117, 0.769]], "relaxed_in": "r²SCAN", "starting_structure": "a calculated one from the Materials Project", "slab": {"atoms": 40, "thickness_A": 10.6, "surface_cell": {"a": 10.35, "b": 12.28, "gamma": 65.1}}}, "ground_state": {"method": "r²SCAN", "program": "dft", "energy_above_hull_meV_per_atom": 0, "magnetic_order": "none"}, "notes_on_the_results": {"notes": ["Another cut of this face gives 0.91 J/m², as the mean of its two sides."]}, "run_times": {"this_property": ["The learned potential PET-OMat, first guess at the structure, which DFT may not use (20 atoms): 8 s on 4 vCPUs (AMD EPYC).", "The learned potential PET-OMat, screening and relaxations of candidate slabs, 3 runs (at most 112 atoms): from 2.0 min (1 face) to 3.8 min (11 faces) on 16 vCPUs (AMD EPYC), summing to 8.7 min.", "r²SCAN relaxation in a fixed cell, 5 runs (cell with vacuum): from 69 s (40 atoms, 16 k-points, 6 steps) to 8.3 min (80 atoms, 12 k-points, 6 steps) on 16 vCPUs (AMD EPYC), summing to 18 min.", "r²SCAN single point, 9 runs: from 56 s (20 atoms, 360 k-points) to 8.7 min (80 atoms, 24 k-points, cell with vacuum) on 16 vCPUs (AMD EPYC), summing to 24 min.", "Together these used 14 vCPU-hours.", "These runs were for 5 cuts of its faces together."]}}